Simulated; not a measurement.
{"formula": "LaY2ScP4", "space_group": "P2/m", "property": "band gap", "method": {"name": "HSE06, without phonons or spin–orbit coupling", "program": "dft", "known_error": "In our tests HSE06 closed several narrow gaps, of up to 0.3 eV, and an optical one of 0.75 eV. A zero can also be false where the real crystal has a lower symmetry."}, "values": {"band_gap_eV": 0.0}, "structure": {"cell": {"a": 6.979, "b": 4.038, "c": 6.989, "beta": 109.39}, "sites": [["La", "1a", 0, 0, 0], ["Y", "1f", 0, 0.5, 0.5], ["Y", "1g", 0.5, 0, 0.5], ["Sc", "1e", 0.5, 0.5, 0], ["P", "2m", 0.2639, 0, 0.7548], ["P", "2n", 0.2645, 0.5, 0.2548]], "relaxed_in": "r²SCAN", "starting_structure": "a calculated one from the Alexandria database"}, "ground_state": {"method": "r²SCAN", "program": "dft", "energy_above_hull_meV_per_atom": 71, "band_gap_eV": 0.0, "magnetic_order": "none"}, "notes_on_the_results": {"notes": ["The valence and conduction bands overlap, by at least 0.30 eV."]}, "run_times": {"this_property": ["HSE06 single point with band energies (8 atoms, 80 k-points, bands at 3 k-points): 12 s on 16 vCPUs (Intel Xeon)."]}}